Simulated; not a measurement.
{"formula": "Ba2ThPoO6", "space_group": "R-3", "property": "Bader charges", "method": {"name": "r²SCAN, with Bader's analysis of the density", "program": "our DFT code", "known_error": "In our tests on over 100 crystals, our DFT code's and VASP's mean charges of an element differed by 0.01 e in the median, and by about 0.3 e at most, in perchlorates, where our DFT code's match a calculation with all the electrons."}, "notes": ["A Bader charge is not an oxidation state: in a salt it's usually smaller, and in an alloy it also counts how the atoms share the space.", "Our own script averages the atoms' charges, and gives any maximum of the density on a bond between two like atoms of a non-metal or metalloid to those atoms.", "The values leave out spin–orbit coupling.", "The remaining notes are on the crystal's structure and ground state.", "Rough estimates, from structures that learned potentials relaxed, put some other structures of this formula higher, and DFT didn't calculate them.", "Nearly all the compounds of Po from which the hull is built are copies of like elements' compounds, so a missing competing phase is likelier than usual.", "Without spin–orbit coupling, the gap in r²SCAN of a compound of Pb, Bi or Po can be far wider than the real one, as it is in PbTe and Bi₂Te₃.", "With spin–orbit coupling a gap in r²SCAN is usually too narrow, so it needn't be nearer the real one than the gap without."], "structure": {"cell": {"a": 6.332, "c": 15.267}, "sites": [["Ba", "6c", 0, 0, 0.2522], ["Th", "3a", 0, 0, 0], ["Po", "3b", 0, 0, 0.5], ["O", "18f", 0.0055, 0.4267, 0.2501]], "relaxed_in": "r²SCAN", "starting_structure": "a guess, made by putting other elements into another crystal's structure, with its cell estimated from like compounds, by learned potentials and a fit to DFT's volumes"}, "values": {"mean_charges_e": {"Ba": 1.58, "Th": 2.67, "Po": 2.36, "O": -1.37}, "mean_basin_volumes_Å3": {"Ba": 24.6, "Th": 17.6, "Po": 15.6, "O": 15.7}}, "ground_state": {"method": "r²SCAN", "program": "our DFT code", "energy_above_hull_meV_per_atom": 14, "magnetic_order": "none"}, "run_times": {"this_property": ["Our DFT code, r²SCAN single point with Bader charges (10 atoms, 6×6×6 k-mesh): 20 s on 4 vCPUs (Intel Xeon)."]}}